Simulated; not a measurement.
{"formula": "Fe5Pt6Ga", "space_group": "Immm", "property": "magnetocrystalline anisotropy and orbital moments", "method": {"name": "r²SCAN with spin–orbit coupling, in the projected form, by second variation, summed by tetrahedra", "program": "dft", "known_error": "On 20 ferromagnetic metals in our tests, given their measured structures and orders, it had the measured easy direction for 16 and the anisotropy constant within a factor of two for 10, but another order can reverse its sign. r²SCAN has no unique form for spins that can tilt. On 60 random magnets with small cells, in the DFT code but with smearing, older PAW data and coarser k-meshes, the spin–orbit part in its multicollinear form, which we trust less, differed from the projected form's by a median of 21%, and had the other sign for 6. In the projected form, second variation came within 10% of self-consistent runs for 56 of the 58 of those that had both."}, "notes": ["The anisotropy field is 2K/M, the magnetic hardness is √(K/μ₀M²), and the bound on the energy product is for a coercivity as large as that field.", "The anisotropy is for 0 K, and includes the dipolar energy. We haven't tested the orbital moments against measurements.", "An element's sites are numbered as they come in the structure.", "The remaining notes are on the crystal's structure and ground state.", "r²SCAN puts the magnetic metals Cr, Fe and Co too low in energy beside many of their compounds, so one that has been made can seem unstable, most of all where that element is among its competing phases.", "r²SCAN can give a metal moments that are too large, or that the real one lacks, and can choose the wrong order."], "caution": "Some of these results are doubtful; see the notes after them.", "structure": {"cell": {"a": 3.905, "b": 7.335, "c": 11.771}, "sites": [["Fe", "2a", 0, 0, 0], ["Fe", "4i", 0, 0, 0.3204], ["Fe", "4j", 0.5, 0, 0.1573], ["Pt", "4h", 0, 0.2373, 0.5], ["Pt", "8l", 0, 0.2556, 0.1676], ["Ga", "2d", 0.5, 0, 0.5]], "relaxed_in": "r²SCAN", "starting_structure": "a calculated one from the Alexandria database"}, "values": {"anisotropy_constant_MJ_per_m3": 0.33, "anisotropy_energy_meV_per_magnetic_atom": 0.07, "easy_axis": "b", "hard_axis": "c", "direction_is_clear_of_the_k_point_error": true, "anisotropy_field_T": 0.66, "magnetic_hardness_parameter": 0.51, "bound_on_the_energy_product_kJ_per_m3": 314, "spin_magnetisation_T": 1.26, "orbital_moments_μB": {"spins along b": {"Fe1": 0.066, "Fe2": 0.068, "Fe3": 0.07, "Pt1": 0.065, "Pt2": 0.073, "Ga": -0.003}, "spins along a": {"Fe1": 0.061, "Fe2": 0.093, "Fe3": 0.056, "Pt1": 0.067, "Pt2": 0.073, "Ga": -0.007}}}, "ground_state": {"method": "r²SCAN", "program": "dft", "energy_above_hull_meV_per_atom": 8, "magnetic_order": "ferromagnetic"}, "notes_on_the_results": {"notes": ["Spin–orbit coupling is added to the collinear state by second variation. In r²SCAN the spin moments within atomic spheres are Fe1 3.33, Fe2 3.36, Fe3 3.26, Pt1 0.33, Pt2 0.39, Ga −0.03 μB. The magnetic atoms are taken to be those of Fe1, Fe2 and Fe3.", "The easiest direction is b. Spins along a cost 0.070 meV per magnetic atom more, and along c, the hardest, 0.155. The barrier between the first two is K = 0.331 MJ/m³, to within about 0.115 from the k-points and how they are summed.", "In meV per magnetic atom, the energy along a less that along b is made of +0.062 from spin–orbit coupling in second variation with smearing, +0.048 from removing the smearing and −0.041 from the dipolar fields between the atoms (without a sample's shape). Half the change in each element's spin–orbit energy is Fe −0.321, Pt +0.199, Ga +0.024. That splits what two elements cause together equally between them, and would add up to the first part if second order were exact. Here the shares add up to −0.098, which is far from it, so they are at best a rough guide to which element causes the anisotropy.", "Orbital moments are means over a site's atoms, projected on orthogonalised (Löwdin) atomic orbitals, in second variation, and positive where parallel to the atom's spin.", "The elements' parts nearly cancel, so second variation may be far off a self-consistent result.", "The dipolar part is summed over the spin density of the run without spin–orbit coupling. It leaves out each atom's field on itself, taking an atom to be all the points that lie nearest to it. With touching spheres as the atoms, it would be −0.039 meV per magnetic atom, in place of −0.041.", "In its projected form, r²SCAN sees the spin density only along the direction that is being tested, so a tilt of the spins away from that direction has no exchange field.", "By the DFT code's own check, second variation's spin–orbit part may be off even in sign, through terms of higher order in the coupling or too coarse a k-mesh.", "The finest k-mesh has 10,125 points. The directions' energies are summed on it by tetrahedra, which have no smearing but converge more slowly with the k-mesh. The density, the spin and orbital moments and the elements' shares have a Gaussian smearing of 0.1 eV. The PAW data and the cutoff, of 627 eV, are the defaults of the DFT code."]}, "run_times": {"this_property": ["r²SCAN single point (12 atoms, 375 k-points, spin-polarised): 46 s on 8 vCPUs (Intel Xeon).", "NumPy and SciPy, dipolar sum over the spin density: 5 s on 8 vCPUs (Intel Xeon).", "r²SCAN single point with force-theorem magnetic anisotropy, continued from the converged state, 2 runs (12 atoms, 375 k-points, spin-polarised): 5.9 min (3,000-point k-mesh for the non-self-consistent bands) and 16 min (10,125-point k-mesh for the non-self-consistent bands) on 8 vCPUs (Intel Xeon).", "Together these used 3.0 vCPU-hours."]}}